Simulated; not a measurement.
{"formula": "LaSnTe", "space_group": "I4/mmm", "property": "optical response and colour of a metal", "method": {"name": "r²SCAN+rVV10", "program": "dft", "known_error": "In our tests on 21 metals, its reflectance near 633 nm missed the measured one by 4 percentage points in the median, but by 19 to 28 in copper, TiN and AuAl₂, and in an earlier test by 38 in VN."}, "notes": ["The spectrum is that of independent particles, without local fields or spin–orbit coupling. The free electrons' damping isn't calculated, but taken as 0.1 eV. The transitions between bands are smeared by 0.1 eV, and their lifetimes, which would smooth peaks and dips, are left out.", "A reflectance is a flat surface's at normal incidence, and the colour is that of its mirror reflection in daylight. They and ε are means over polarisations. The film is free-standing and has that mean ε, and the sunlight is AM1.5G. The sphere is far smaller than the wavelength, and a value for a range is a mean over photon energy. The dip is the lowest clear local minimum from 390 to 750 nm, and its place is only rough.", "r²SCAN+rVV10 misplaces the f levels of La, so the transitions from or to them are unreliable.", "The lowest plasmon is taken as the first energy at which ε₁ rises through zero with an ε₂ under 2, or under 5 if that zero is sharp. The strongest peak of energy loss can lie far higher. Over 8 eV ε₁ often grazes zero, so the plasmon can be many eV wide, and another zero could have counted. Its energy hasn't been tested against measurement."], "structure": {"cell": {"a": 4.364, "c": 19.805}, "sites": [["La", "4e", 0, 0, 0.142], ["Sn", "4c", 0, 0.5, 0], ["Te", "4e", 0, 0, 0.312]], "relaxed_in": "r²SCAN+rVV10", "starting_structure": "a calculated one from the Alexandria database"}, "values": {"unscreened_plasma_energy_of_free_electrons_eV": 4.34, "least_unscreened_plasma_energy_over_polarisations_eV": 1.57, "polarisation_of_plasmon_and_onset": "across c", "lowest_plasmon_eV": 14.6, "interband_onset_eV": null, "reflectance_percent": {"450 nm": 40, "550 nm": 29, "633 nm": 38, "650 nm": 39}, "permittivity_at_633_nm": {"ε1": 3.2, "ε2": 5.6}, "dip_in_reflectance": {"wavelength_nm": 550, "reflectance_percent": 29}, "interband_ε2": {"0.5 eV": 12, "0.75 eV": 7.9, "1 eV": 17, "1.25 eV": 11, "1.5 eV": 6.6, "2 eV": 5.1, "3 eV": 11, "5 eV": 8.1}, "colour_CIELAB": {"L*": 63, "a*": 9, "b*": -9, "C*": 13}, "sunlight_absorbed_by_an_opaque_piece_percent": 53, "daylight_through_a_10_nm_film_percent": 54, "width_of_hyperbolic_range_eV": 0.21, "absorption_of_a_small_sphere_in_water_um2_per_um3": {"400 to 700 nm": 16, "700 to 1350 nm": 8.2}, "mean_interband_ε2_from_800_to_2500_nm": 11}, "ground_state": {"method": "r²SCAN+rVV10", "program": "dft", "energy_above_hull_meV_per_atom": 54, "magnetic_order": "none"}, "notes_on_the_results": {"notes": ["The free electrons' plasma energy is 4.34 eV (5.2 across c and 1.6 along c). The plasmon is given for light polarised across c, where the crystal conducts best. That polarisation's ε₁ first rises through zero at 2.09 eV, but with an ε₂ of 5.6 that is too damped to count as a plasmon. The lowest zero that is sharp, or has little loss, is the plasmon at 14.60 eV.", "Up to 8 eV, the mean ε₂ of the transitions between bands has local peaks of 18 at 1.0 eV and 13 at 3.8 eV. For light polarised across c, the ε₂ of the transitions between bands is already over 1 at 0.3 eV, the lowest energy that is looked at, so no onset is given. A clear window, in which it stays under 1 just above the plasmon, is looked for only where the plasmon lies under 5 eV.", "At 633 nm, by axis, ε is −1.4 + 6.7i across c and 13 + 3.4i along c. Depending on the polarisation, it reflects 41% across c and 32% along c, a contrast of 8 points by the unrounded values.", "Between 0.5 and 5 eV, a small sphere of it in water absorbs with its most prominent peak at 2.03 eV, where its cross-section for each volume is 20 μm² per μm³ and ε is −0.71 + 6.1i for the polarisation that absorbs most. By 5 eV that cross-section has risen further, to 62. The sphere's plasmon needs ε₁ near −3.5 and a small ε₂.", "From 1.23 eV to 1.44 eV the crystal is hyperbolic: ε₁ is negative for one polarisation and positive for another, and in both larger in size than ε₂. The loss matters least at 1.32 eV, where ε is −14 + 12i across c and 9.2 + 3.6i along c. Its lower end is set by the negative ε₁, and just beyond it ε is −17 + 18i across c. Its upper end is set by the negative ε₁, and just beyond it ε is −9.3 + 9.5i across c."]}, "run_times": {"this_property": ["r²SCAN+rVV10 single point with independent-particle optics (6 atoms, 400 k-points, 200-point k-mesh for the optics, 117 bands, k·p interpolation between the k-points): 84 s on 4 vCPUs (Intel Xeon)."]}}